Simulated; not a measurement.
{"formula": "RhPd4Au", "space_group": "C2/m", "property": "Bader charges", "method": {"name": "r²SCAN, with Bader's analysis of the density", "program": "our DFT code", "known_error": "In our tests on over 100 crystals, our DFT code's and VASP's mean charges of an element differed by 0.01 e in the median, and by about 0.3 e at most, in perchlorates, where our DFT code's match a calculation with all the electrons."}, "notes": ["A Bader charge is not an oxidation state: in a salt it's usually smaller, and in an alloy it also counts how the atoms share the space.", "Our own script averages the atoms' charges, and gives any maximum of the density on a bond between two like atoms of a non-metal or metalloid to those atoms.", "Electrons between the atoms, as in an electride, count as an atom's unless the density has a maximum there.", "The values leave out spin–orbit coupling.", "The remaining notes are on the crystal's structure and ground state.", "The magnetic orders were compared without spin–orbit coupling, which is strong on Rh, and can change which is lowest.", "r²SCAN can give a metal moments that are too large, or that the real one lacks, and can choose the wrong order."], "values": {"mean_charges_e": {"Rh": 0.14, "Pd": 0.0, "Au": -0.16}, "mean_basin_volumes_Å3": {"Rh": 14.9, "Pd": 14.9, "Au": 16.8}}, "structure": {"cell": {"a": 9.649, "b": 5.565, "c": 6.81, "beta": 90.16}, "sites": [["Rh", "4i", 0.0806, 0, 0.6628], ["Pd", "4g", 0, 0.2442, 0], ["Pd", "4i", 0.2484, 0, 0.9937], ["Pd", "8j", 0.167, 0.248, 0.3336], ["Au", "4i", 0.416, 0, 0.329]], "relaxed_in": "r²SCAN", "starting_structure": "a calculated one from the Alexandria database"}, "ground_state": {"method": "r²SCAN", "program": "our DFT code", "energy_above_hull_meV_per_atom": 68, "magnetic_order": "ferromagnetic"}, "run_times": {"this_property": ["Our DFT code, r²SCAN single point with Bader charges (12 atoms, 486 k-points, spin-polarised): 1.9 min on 16 vCPUs (Intel Xeon)."]}}